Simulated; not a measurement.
{"formula": "V6C5", "space_group": "P3_112", "property": "dilute substitutional solute", "of": {"solute": "Rh"}, "method": {"name": "r²SCAN supercell, relaxed in a fixed cell and corrected for its strain", "program": "dft", "known_error": "In pure non-magnetic metals, plain r²SCAN missed 22 measured heats of solution by 0.13 eV on average and up to 0.5, 32 changes of volume by 0.6 Å³ and up to 3.8, with transition metals' the worst, and 18 bindings with a vacancy by 0.07 eV and up to 0.2, and all three heats at saturation were 0.3 to 0.7 eV too high; no compound was checked."}, "notes": ["An element's sites are numbered in the order in which the structure lists them."], "caution": "The crystal's structure or ground state is in some doubt; see the notes after the results.", "values": {"replaces": "V", "site": ["V", "6c", 0.1109, 0.5844, 0.2509], "heat_of_solution_from_its_element_eV": 1.67, "chemical_potential_of_the_replaced_atom_for_that_heat_from_its_element_eV": -1.21, "heat_of_solution_at_saturation_eV": 1.83, "change_of_volume_Å3_per_solute_atom": 2.5}, "structure": {"cell": {"a": 5.083, "c": 14.3}, "sites": [["V", "6c", 0.1357, 0.2475, 0.4094], ["V", "6c", 0.1109, 0.5844, 0.2509], ["V", "6c", 0.4719, 0.2223, 0.2518], ["C", "3a", 0.1078, 0.8922, "1/3"], ["C", "3a", 0.4439, 0.5561, "1/3"], ["C", "3a", 0.7798, 0.2202, "1/3"], ["C", "3b", 0.4461, 0.5539, "5/6"], ["C", "3b", 0.7798, 0.2202, "5/6"]], "relaxed_in": "r²SCAN", "starting_structure": "a measured one from the Crystallography Open Database"}, "ground_state": {"method": "r²SCAN", "program": "dft", "energy_above_hull_meV_per_atom": 0, "magnetic_order": "none"}, "notes_on_the_results": {"notes": ["One atom of Rh took the place of one of V or C in a supercell of 99 atoms that repeats every 8.8 Å, and the atoms were relaxed in the fixed cell. Each of eight unlike sites was calculated.", "Its heat of solution on V2 is 1.67 eV, counted from fcc Rh (space group Fm-3m). That is for the growth of the host that favours the solute most, with a chemical potential, counted from the element at 0 K, of −1.21 eV for V, in equilibrium with elemental C. The heat would be 1.70 eV on V3, 2.11 eV on V1, 3.66 eV on C2, 4.26 eV on C3, 4.36 eV on C1, 4.41 eV on C5 and 4.61 eV on C4, in the growth that favours each. So those differences needn't be site preferences. The Rh prefers the site of V2 to that of C2 by 3.05 eV where the host is grown poorest in V, and the site of V2 to that of C2 by 1.10 eV where it is poorest in C. At saturation the heat on V2 is 1.83 eV, with chemical potentials, counted from the elements at 0 K, of −0.16 eV for Rh and −1.21 eV for V, in equilibrium with elemental C and solid VRh₃ from the Materials Project. The higher the heat at saturation, the less dissolves.", "With the Rh on V2, relaxing moves the nearest atoms: 5 C by 0.05 Å outwards on average. The Rh ends 0.14 Å off the site, and as nearest neighbours has 5 C at 2.10 to 2.16 Å. By the cell's stress and the host's bulk modulus, each atom of Rh would swell the crystal by 2.5 Å³, or 25% of a mean atom's volume. The Rh has next to no moment.", "On V3 the Rh would change the volume by +2.3 Å³, and has 5 C at 2.11 to 2.15 Å. On V1 it would change the volume by +1.6 Å³, and has 5 C at 2.09 to 2.15 Å. On C2 it would change the volume by +10.6 Å³, ends 0.87 Å off the site, and has 3 V at 2.21 Å and 2 C at 2.21 Å. On C3 it would change the volume by +13.0 Å³, ends 0.77 Å off the site, and has 3 V at 2.16 to 2.19 Å and 2 C at 2.25 to 2.31 Å.", "No site between the atoms was calculated. Each cell was relaxed again after the Rh had been pushed 0.3 Å off its place, so that no symmetry could hold it. That lowered the cell's energy by 1.28 eV for the lone Rh on C2, 0.18 eV for the lone Rh on C3, 0.16 eV for the lone Rh on C1, 0.30 eV for the lone Rh on C5 and 0.63 eV for the lone Rh on C4, and the results above are for those forms. A lower form may still have been missed. Zero-point motion and the entropy of vibrations are left out.", "The remaining notes are on the crystal's structure and ground state.", "Learned potentials relaxed some other structures of this formula and put them higher, and DFT didn't calculate them, so one may still be lower."]}, "run_times": {"this_property": ["Choice of a supercell: 1 s on 16 vCPUs (Intel Xeon).", "r²SCAN single point (33 atoms, 588 k-points): 97 s on 4 vCPUs (AMD EPYC 9R45).", "r²SCAN single point, 2 runs (33 atoms, 588 k-points): 50 to 51 s each on 16 vCPUs (AMD EPYC).", "r²SCAN relaxation in a fixed cell, 29 runs (99 atoms, 18 k-points): from 71 s (5 steps) to 2.4 min (6 steps) on 16 vCPUs (AMD EPYC), summing to 50 min.", "r²SCAN single point, 26 runs (99 atoms): from 80 s (18 k-points, spin-polarised) to 10 min (196 k-points) on 16 vCPUs, summing to 2.0 h.", "Together these used 47 vCPU-hours.", "Its runs, timed or not, include those on the perfect crystal, but not any shared ones behind its elements' energies and its competing phases."]}}